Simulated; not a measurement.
{"formula": "Ba2ZrOSe3", "space_group": "Immm", "property": "electronic permittivity and Born charges", "method": {"name": "HSE06 perturbation theory, with the ions held, on the structure from r²SCAN+rVV10", "program": "dft", "known_error": "In our tests of HSE06 on 19 crystals without moments, the electronic permittivity was typically 2% from the measured one, and at worst 35% too low."}, "notes": ["The indices and the reflectance, at normal incidence, hold well below the gap and above the vibrations, and the polarisability is by Clausius and Mossotti's relation. A single permittivity is a mean over directions, and the single index and the reflectance follow from the mean electronic permittivity. The principal indices are listed lowest first, and the birefringence is their spread.", "Tensors have x along a and y in the plane of a and b, and a Born tensor is that of the atom at its site's listed position, with a row for each direction of the field. An element's sites are numbered in the structure's order.", "The remaining notes are on the crystal's structure and ground state.", "The gap in r²SCAN+rVV10 is typically 20 to 30% too narrow, by our tests."], "caution": "Some of these results are doubtful; see the notes after them.", "values": {"electronic_permittivity": 5.98, "refractive_index": 2.45, "principal_refractive_indices": [2.318, 2.468, 2.547], "birefringence": 0.229, "reflectance_below_the_gap": 0.176, "electronic_polarisability_Å3_per_formula_unit": 27.8, "electronic_permittivity_tensor": [[5.37, 0, 0], [0, 6.49, 0], [0, 0, 6.09]], "born_charges_e": [{"site": "Ba", "mean": 2.67, "tensor": [[2.47, 0, 0], [0, 2.77, 0], [0, 0, 2.77]]}, {"site": "Zr", "mean": 6.3, "tensor": [[7.22, 0, 0], [0, 6.57, 0], [0, 0, 5.11]]}, {"site": "O", "mean": -3.6, "tensor": [[-7.15, 0, 0], [0, -1.99, 0], [0, 0, -1.66]]}, {"site": "Se1", "mean": -2.69, "tensor": [[-1.45, 0, 0], [0, -4.61, 0], [0, 0, -2.0]]}, {"site": "Se2", "mean": -2.68, "tensor": [[-1.78, 0, 0], [0, -2.76, 0], [0, 0, -3.5]]}]}, "structure": {"cell": {"a": 4.147, "b": 5.289, "c": 16.981}, "sites": [["Ba", "4i", 0, 0, 0.353], ["Zr", "2a", 0, 0, 0], ["O", "2b", 0, 0.5, 0.5], ["Se", "2d", 0.5, 0, 0.5], ["Se", "4i", 0, 0, 0.1624]], "relaxed_in": "r²SCAN+rVV10", "starting_structure": "a calculated one from the Alexandria database"}, "ground_state": {"method": "r²SCAN+rVV10", "program": "dft", "energy_above_hull_meV_per_atom": 98, "magnetic_order": "none"}, "notes_on_the_results": {"notes": ["Those differ slightly, which adds to the error of any difference between the runs, and can by itself fail a check.", "The field's k-mesh was a little too coarse. So HSE06's response is corrected by two thirds of the change that r²SCAN shows from that mesh to a converged one, since HSE06's electronic permittivity changed by about that share in our tests. Uncorrected, the mean electronic permittivity is 5.89.", "Where the gap without exact exchange is narrow or closed, as it is here, HSE06's electronic permittivity can be far off.", "The structure's stability wasn't tested in HSE06. In r²SCAN+rVV10 a vibration at Γ is imaginary, at 75i cm⁻¹."]}, "run_times": {"this_property": ["HSE06 single point (7 atoms, 48 k-points): 16 s on 16 vCPUs (Intel Xeon).", "HSE06 DFPT permittivity and Born charges with their ground state (7 atoms, 48 k-points): 99 min on 16 vCPUs (Intel Xeon).", "r²SCAN DFPT permittivity and Born charges with their ground state (7 atoms, 48 k-points): 2.5 min on 4 vCPUs (Intel Xeon).", "r²SCAN DFPT permittivity and Born charges with their ground state (7 atoms, 120 k-points, further k-points of its own for the field's response): 17 s on 16 vCPUs (AMD EPYC).", "Together these used 27 vCPU-hours."]}}